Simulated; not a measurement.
{"formula": "C4H18N2O9P2", "space_group": "P-1", "property": "refractive index and optical absorption", "method": {"name": "r²SCAN+rVV10 by independent particles, moved to HSE06's gap, without excitons, local fields, phonons or spin–orbit coupling", "program": "dft", "known_error": "In our tests on three crystals of molecules or rare-gas atoms the refractive index was 6 to 9% too high, partly because their relaxed cells are denser than the measured ones."}, "notes": ["The onsets rest on HSE06's gap, which is too narrow in such crystals, and leave out excitons, which lower a real edge and so take back much of that error, or reverse it. In our two tests, that gap lay 0.3 and 0.4 eV above the measured edge of absorption.", "The remaining notes are on the crystal's structure and ground state.", "In a crystal of molecules, the gap in r²SCAN+rVV10 was typically 35 to 45% narrower than by G₀W₀ in our tests."], "values": {"refractive_index_at_long_wavelengths": 1.54, "electronic_permittivity": 2.36, "refractive_index_at_589_nm": 1.55, "refractive_index_at_589_nm_by_polarisation": {"at 41° from a": 1.53, "at 39° from c": 1.55, "at 41° from b": 1.56}, "birefringence_at_long_wavelengths": 0.03, "birefringence_at_589_nm": 0.031, "abbe_number": 85, "onset_of_direct_absorption_at_1_per_μm_eV": 7.92, "onset_above_band_gap_eV": 0.5, "onset_of_direct_absorption_at_10_per_μm_eV": 8.98, "direct_absorption_at_589_nm_per_μm": 0, "efficiency_of_an_ideal_solar_cell_0.5_μm_thick_by_direct_absorption_percent": 0.0}, "structure": {"cell": {"a": 7.967, "b": 8.691, "c": 8.86, "alpha": 93.07, "beta": 93.03, "gamma": 108.99}, "sites": [["C", "2i", 0.1175, 0.2183, 0.0445], ["C", "2i", 0.132, 0.3846, 0.1145], ["C", "2i", 0.1565, 0.2025, 0.5732], ["C", "2i", 0.1769, 0.3657, 0.6535], ["H", "2i", 0, 0.3816, 0.1464], ["H", "2i", 0.0191, 0.1822, 0.9476], ["H", "2i", 0.0289, 0.1555, 0.5075], ["H", "2i", 0.0629, 0.352, 0.7222], ["H", "2i", 0.0788, 0.127, 0.1273], ["H", "2i", 0.1647, 0.1142, 0.6539], ["H", "2i", 0.1776, 0.4772, 0.0327], ["H", "2i", 0.1757, 0.4545, 0.5705], ["H", "2i", 0.23, 0.7482, 0.5279], ["H", "2i", 0.2779, 0.1084, 0.404], ["H", "2i", 0.2827, 0.5338, 0.2838], ["H", "2i", 0.2845, 0.1038, 0.9472], ["H", "2i", 0.2944, 0.3009, 0.3882], ["H", "2i", 0.3236, 0.8308, 0.028], ["H", "2i", 0.3341, 0.301, 0.9116], ["H", "2i", 0.3862, 0.5382, 0.7545], ["H", "2i", 0.388, 0.2457, 0.0839], ["H", "2i", 0.4233, 0.2546, 0.5237], ["P", "2i", 0.3469, 0.853, 0.2777], ["P", "2i", 0.3438, 0.8542, 0.7483], ["O", "2i", 0.1843, 0.7785, 0.6263], ["O", "2i", 0.2141, 0.9406, 0.2782], ["O", "2i", 0.2565, 0.4206, 0.2427], ["O", "2i", 0.2732, 0.9053, 0.8902], ["O", "2i", 0.3409, 0.418, 0.7444], ["O", "2i", 0.3285, 0.721, 0.3868], ["O", "2i", 0.3613, 0.7764, 0.1171], ["O", "2i", 0.4551, 0.7458, 0.7663], ["O", "2i", 0.456, 0.018, 0.6727], ["N", "2i", 0.2923, 0.2186, 0.9933], ["N", "2i", 0.2988, 0.2187, 0.4677]], "relaxed_in": "r²SCAN+rVV10", "starting_structure": "a measured one from the Crystallography Open Database"}, "ground_state": {"method": "r²SCAN+rVV10", "program": "dft", "energy_above_hull_meV_per_atom": 83, "magnetic_order": "none"}, "notes_on_the_results": {"notes": ["Every transition is moved up by 1.33 eV, which makes the least direct gap 7.42 eV, as in HSE06. That is also its band gap.", "The transition across r²SCAN+rVV10's least direct gap, at Γ, is forbidden or nearly so: its Kane energy 2|p|²/m is under 0.01 eV. The first transition at that point whose mean Kane energy is 1 eV or more lies 1.70 eV higher.", "Direct absorption that is under 1 per μm, but can still matter in a thick piece, begins at the least direct gap of 7.42 eV.", "Some polarisation reaches 1 per μm at 7.81 eV, and at 8.08 eV all of them do, a spread of 0.27 eV. The first polarisation lies at 30° from a and the last at 45° from b, 88° apart.", "The remaining notes are on the crystal's structure and ground state.", "Its volume ends 5% smaller than in the measured structure from which it began. The calculation leaves out thermal and zero-point expansion."]}, "run_times": {"this_property": ["HSE06 single point with band energies (70 atoms, 12 k-points, bands at 6 k-points): 47 s on 16 vCPUs (Intel Xeon).", "r²SCAN+rVV10 single point with independent-particle optics (70 atoms, 36 k-points, 18-point k-mesh for the optics, 269 bands, k·p interpolation between the k-points): 73 s on 16 vCPUs (Intel Xeon).", "r²SCAN+rVV10 single point with independent-particle optics (70 atoms, 36 k-points, 1 k-point for the optics, 113 empty bands): 56 s on 16 vCPUs (Intel Xeon).", "Together these used 47 vCPU-minutes."]}}